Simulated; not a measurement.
{"formula": "Sr2Pd3Ag", "space_group": "P6_3/mmc", "property": "Bader charges", "method": {"name": "r²SCAN, with Bader's analysis of the density", "program": "our DFT code", "known_error": "In our tests on over 100 crystals, our DFT code's and VASP's mean charges of an element differed by 0.01 e in the median, and by about 0.3 e at most, in perchlorates, where our DFT code's match a calculation with all the electrons."}, "notes": ["A Bader charge is not an oxidation state: in a salt it's usually smaller, and in an alloy it also counts how the atoms share the space.", "Our own script averages the atoms' charges, and gives any maximum of the density on a bond between two like atoms of a non-metal or metalloid to those atoms.", "Electrons between the atoms, as in an electride, count as an atom's unless the density has a maximum there."], "values": {"mean_charges_e": {"Sr": 1.32, "Pd": -0.75, "Ag": -0.39}, "mean_basin_volumes_Å3": {"Sr": 18.4, "Pd": 22.8, "Ag": 21.4}}, "structure": {"cell": {"a": 5.66, "c": 9.112}, "sites": [["Sr", "4f", "1/3", "2/3", 0.0671], ["Pd", "6h", 0.8319, 0.6638, 0.25], ["Ag", "2a", 0, 0, 0]], "relaxed_in": "r²SCAN", "starting_structure": "a calculated one from the Alexandria database"}, "ground_state": {"method": "r²SCAN", "program": "our DFT code", "energy_above_hull_meV_per_atom": 20, "magnetic_order": "none"}, "notes_on_the_results": {"notes": ["The remaining notes are on the crystal's structure and ground state.", "Another structure of this formula, one built by analogy with a form of Sr₂Pd₃Au, in space group R-3m, lies 19 meV per atom below the crystal."]}, "run_times": {"this_property": ["Our DFT code, r²SCAN single point with Bader charges (12 atoms, 486 k-points): 37 s on 4 vCPUs (Intel Xeon)."]}}